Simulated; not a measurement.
{"formula": "CrSe2", "space_group": "P-3m1", "property": "relaxed structure and formation energy", "method": {"name": "r²SCAN+rVV10", "program": "dft", "known_error": "On layered crystals in our tests, it missed measured formation enthalpies by 0.08 eV per atom and volumes by 1.9% on average. Its competing phases and elements may have used any of our builds. Put on one zero, their energies agreed within 0.13 meV per atom in nine of ten, but about one magnetic run in fifty ended in another state."}, "notes": ["A learned potential took the relaxation's first steps, and DFT finished it. No distortion of lower symmetry was looked for, except any that an order of spins or orbitals brings, so the crystal may be unstable against one.", "The hull is built from a list of measured and predicted phases of these elements, in the same method. Most of those were relaxed by a learned potential and then loosely by DFT, which in a few left the potential's cell as it was.", "In our tests the cohesive energies of 22 transition metals missed by 0.4 eV per atom on average, and a compound carries its elements' errors in proportion.", "The states at the Fermi level are averaged over about 0.1 eV.", "The formation energy is relative to antiferromagnetic bcc Cr and trigonal Se.", "The relaxed crystal is itself among the listed phases, one from the Materials Project.", "Without a U, r²SCAN+rVV10 can turn an insulating sulfide or selenide with moments into a metal, as r²SCAN did GaV₄S₈ in our tests, though most such metals had no gap in HSE06 either.", "r²SCAN+rVV10 can give a metal moments that are too large, or that the real one lacks, and can choose the wrong order.", "r²SCAN's large moments on Cr made several metals' volumes over 5% too large in our tests."], "caution": "Some of these results are doubtful; see the notes after them.", "values": {"formation_energy_eV_per_atom": -0.652, "energy_above_hull_meV_per_atom": 43, "cohesive_energy_eV_per_atom": 3.7, "band_gap_eV": 0.0, "states_at_fermi_level_per_eV_per_atom": 0.49, "unenhanced_sommerfeld_coefficient_mJ_per_K2_per_mol_of_atoms": 1.17, "density_g_per_cm3": 5.74, "volume_Å3_per_atom": 20.26, "magnetic_order": "ferromagnetic", "kind_of_order_is_decided_in_this_method": true, "net_moment_μB_per_formula_unit": 2.31, "dimensions_of_bonding": 2, "is_polar": false, "nearest_neighbours_Å": {"Cr–Se": 2.49}, "neighbours": {"Cr": "6 Se at 2.49 Å [CrSe₆ octahedron]", "Se": "3 Cr at 2.49 Å"}, "shortest_distances_of_other_pairs_Å": {"Cr–Cr": 3.52}, "lowest_mixture_of_other_formulas": [{"formula": "Cr2Se3", "space_group": "R-3", "share_of_atoms": 0.833, "formation_energy_eV_per_atom": -0.834, "structure_is_from": "the Materials Project"}, {"formula": "Se", "share_of_atoms": 0.167}], "energy_above_that_mixture_meV_per_atom": 43}, "measured": ["Measured on CrSe2 (1H (trigonal prismatic) monolayer, P63/mmc): band gap 0.75 eV (monolayer, film, nanostructure, scanning tunneling spectroscopy)."], "structure": {"cell": {"a": 3.515, "c": 5.678}, "sites": [["Cr", "1a", 0, 0, 0], ["Se", "2d", "1/3", "2/3", 0.2527]], "relaxed_in": "r²SCAN+rVV10", "before_relaxation": {"source": "a calculated one from the Open Quantum Materials Database", "space_group": "C2/m", "cell": {"a": 5.932, "b": 3.425, "c": 9.883, "beta": 95.28}, "sites": [["Cr", "2a", 0, 0, 0], ["Se", "4i", 0.31, 0, 0.8474]]}}, "notes_on_the_results": {"notes": ["The crystal's relaxation moved far from the starting structure.", "The crystal's relaxation began in space group C2/m with 3 atoms in the primitive cell, and ended within 0.03 Å of the higher symmetry of space group P-3m1.", "Through its 6 Se, Cr shares edges with 6 Cr.", "The strongest bonds, judged by their lengths, form layers, and the shortest contact between those is Se–Se at 3.46 Å.", "Another structure of this formula, one from the Materials Project in space group C2/m, lies 87 meV per atom above the crystal."]}, "run_times": {"relaxation_and_ground_state": ["The learned potential PET-OMat, first guess at the structure, which DFT may not use (3 atoms): 7 s on 4 vCPUs (Intel Xeon).", "r²SCAN+rVV10 single point, 13 runs: from 9 s (3 atoms, 98 k-points, spin-polarised) to 18 s (3 atoms, 336 k-points, spin-polarised, light settings) on 4 vCPUs (Intel Xeon), summing to 3.1 min.", "r²SCAN+rVV10 single point, 11 runs (spin-polarised, light settings): from 5 s (6 atoms, 280 k-points) to 2.0 min (12 atoms, 180 k-points) on 16 vCPUs, summing to 3.3 min.", "r²SCAN+rVV10 relaxation, 12 runs (spin-polarised): from 6 s (3 atoms, 648 k-points, 7 steps) to 79 s (6 atoms, 324 k-points, 8 steps) on 16 vCPUs, summing to 5.8 min.", "r²SCAN+rVV10 single point with band energies (3 atoms, 3,840 k-points, bands at 927 k-points, spin-polarised): 13 s on 16 vCPUs (AMD EPYC).", "Together these used 2.7 vCPU-hours."]}}